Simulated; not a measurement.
{"formula": "SrPd2Ag10", "space_group": "Fmmm", "property": "Bader charges", "method": {"name": "r²SCAN, with Bader's analysis of the density", "program": "our DFT code", "known_error": "In our tests on over 100 crystals, our DFT code's and VASP's mean charges of an element differed by 0.01 e in the median, and by about 0.3 e at most, in perchlorates, where our DFT code's match a calculation with all the electrons."}, "notes": ["Sites are numbered by element in the order of the structure's list, and are given only where an element's atoms differ by 0.05 e or more.", "A Bader charge is not an oxidation state: in a salt it's usually smaller, and in an alloy it also counts how the atoms share the space.", "Our own script averages the atoms' charges, and gives any maximum of the density on a bond between two like atoms of a non-metal or metalloid to those atoms.", "Electrons between the atoms, as in an electride, count as an atom's unless the density has a maximum there."], "values": {"mean_charges_e": {"Sr": 1.45, "Pd": -0.34, "Ag": -0.08}, "charges_of_unlike_sites_e": {"Ag1": -0.12, "Ag2": -0.12, "Ag3": -0.01}, "mean_basin_volumes_Å3": {"Sr": 19.0, "Pd": 18.2, "Ag": 18.9}}, "structure": {"cell": {"a": 5.493, "b": 13.23, "c": 13.471}, "sites": [["Sr", "4a", 0, 0, 0], ["Pd", "8e", 0.25, 0.25, 0], ["Ag", "8d", 0.25, 0, 0.25], ["Ag", "16m", 0, 0.1115, 0.3899], ["Ag", "16m", 0, 0.1788, 0.1729]], "relaxed_in": "r²SCAN", "starting_structure": "a calculated one from the Alexandria database"}, "ground_state": {"method": "r²SCAN", "program": "our DFT code", "energy_above_hull_meV_per_atom": 32, "magnetic_order": "none"}, "run_times": {"this_property": ["Our DFT code, r²SCAN single point with Bader charges (13 atoms, 360 k-points): 23 s on 16 vCPUs (Intel Xeon)."]}}